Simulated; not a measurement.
{"step": "Ta((CH3)3CN)(NH)* → Ta((CH3)3CN)* + NH*", "face": "ε-TaN(10-11)", "about": "Part of a network of reactions for the thermal atomic layer deposition of TaN on itself. The slab was cut from the crystal at rev-vdW-DF2's lattice (a = 5.210, c = 2.913 Å), and is 9.2 Å thick, with its lowest 58% of atoms held and N outermost. In rev-vdW-DF2 it had the lowest surface energy of 12 endings with the film's own formula, of 4 low-index faces that aren't polar, each in its smallest cell. In rev-vdW-DF2's tests of this slab with Cl, CO and an adatom, a finer k-mesh than the energies' moved an energy of adsorption by up to 0.02 eV (0.7%), a wider cell (where the site was the same) by 0.006 eV (0.3%), and more held layers by 0.03 eV (1.1%), where the percentages are of those energies' mean size. Vibrations are taken on a rigid slab, so by the reduced mass the stretch of a bond to one of its N, other than H's, can be a quarter or more too low. The film is taken to be this form of the crystal, though it may grow in another, or be amorphous.", "method": "Plane-wave PAW DFT in our DFT code. rev-vdW-DF2 made the structures and vibrations, from starts that learned potentials proposed, and r²SCAN+rVV10, optB88-vdW and RPBE are single points on those structures. optB88-vdW is close kin to rev-vdW-DF2, so their agreement shows little, and RPBE has no dispersion, so it binds large fragments too weakly. A star marks what is adsorbed. Each fragment is alone in its cell on a clean face, where a film that grows is crowded and rough. Energies are electronic, with no zero-point energy unless they say so. The slab is Ta48N48, with its lowest 56 atoms held, in a cell of 1.12 nm² by 27.5 Å, with a dipole correction. Its k-mesh is 2×2 shifted for structures and 3×3 shifted for energies, which are extrapolated from a Gaussian smearing of 0.2 eV. Each energy had a search for lower electronic states. rev-vdW-DF2's also tested for a magnet, and the other methods have spin only where it found one. Reactants and products are each at their lowest found, and apart, from runs that aren't among those timed here.", "search": "The learned potential PET-MAD began 18 scans and 40 guesses with the bonds half made, and refined the lowest, which it also tried at 24 other places. Another learned potential climbed from 32 copies of the lowest tops.", "known_errors": ["Against 9 binding energies of H, O and small molecules on Ru, Rh and Ir, derived from measurements, the mean absolute error was 0.33 eV (29% of the mean size) in rev-vdW-DF2, 0.49 (43%) in r²SCAN+rVV10, 0.33 (29%) in optB88-vdW and 0.29 (25%) in RPBE. In rev-vdW-DF2, all of them were too strong. RPBE's error is mostly that of NH₃ and two alkanes, which it binds too weakly or not at all. In rev-vdW-DF2, 7 differences between them of over 0.2 eV (0.61 on average) were 25% off, and 100% had the right sign. So rev-vdW-DF2 missed our pass mark (0.2 eV and 25%, with differences under 50% off and 85% right in sign). Trends between faces are barely tested. No measured case had a halogen, a precursor or a large ligand, or was on Mo or a compound.", "In all 26 whole reactions that were checked against tabulated enthalpies (of metal halides, carbonyls and RuO₄), all four methods put the way from the gaseous precursor to the film too far uphill, by a mean 1.6 to 1.9 eV a molecule (47% to 57% of the mean size). Their spread doesn't show this error, and how it's shared among the steps is unknown.", "A random 162 steps were searched again on PET-MAD alone, about three times as hard and from another seed. In rev-vdW-DF2 its top was over 0.1 eV lower (about 14% of a typical barrier) in 24, and that much higher in 11. Only 10 of the lower ones were converged saddles that lead to the products, and those were at most 0.5 eV lower.", "As a test of the program alone, VASP made r²SCAN+rVV10 single points on the same structures for 1099 steps of smaller fragments without spin. Its barriers differed from our DFT code's by a mean 0.004 eV (0.6% of their mean size), and by at most 0.03."], "outcome": "Its barrier is unknown, which doesn't show that the step is slow. DFT converged no saddle on the lowest proposed path, and gave no sound estimate of its top.", "reaction_energy_eV": {"rev-vdW-DF2": 0.21, "r²SCAN+rVV10": 0.22, "optB88-vdW": 0.2, "RPBE": 0.43, "range": "0.23 eV, 87% of their mean size (0.02 eV without RPBE)", "signs": "agree"}, "run_times": ["a search for a fragment's poses with the learned potential PET-MAD (113 atoms): 1,247 s on 16 vCPUs (AMD EPYC).", "a search for a step's saddles with the learned potential PET-MAD (113 atoms): 1,209 s on 16 vCPUs (Intel Xeon).", "rev-vdW-DF2 search for a saddle and its ends in our DFT code, with the learned potential PET-MAD choosing the steps, 2 runs (113 atoms): 504 to 7,727 s each on 16 vCPUs (AMD EPYC, Intel Xeon).", "rev-vdW-DF2 relaxation of a slab in our DFT code (96 atoms): 72 s on 16 vCPUs (AMD EPYC).", "rev-vdW-DF2 single point on a slab in our DFT code, with a search for lower electronic states, 2 runs (96 atoms): 88 to 674 s each on 16 vCPUs (AMD EPYC, Intel Xeon).", "r²SCAN+rVV10 single point on a slab in our DFT code, with a search for lower electronic states (96 atoms): 280 s on 16 vCPUs (AMD EPYC).", "optB88-vdW single point on a slab in our DFT code, with a search for lower electronic states (96 atoms): 127 s on 16 vCPUs (Intel Xeon).", "RPBE single point on a slab in our DFT code, with a search for lower electronic states (96 atoms): 103 s on 16 vCPUs (Intel Xeon).", "searches for saddles and their ends with a learned potential, and not DFT (113 atoms): 37 s on one shared H100.", "rev-vdW-DF2 relaxation of a held top in our DFT code, with the learned potential PET-MAD choosing the steps (113 atoms): 226 s on 16 vCPUs (AMD EPYC)."]}